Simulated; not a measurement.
{"formula": "CrMn2Rh9", "space_group": "P4/mmm", "property": "magnetic ground state among collinear orders", "method": {"name": "r²SCAN", "program": "dft", "known_error": "On metals of V to Ni other than oxides and halides in our tests, it told rightly whether a magnet has a net moment or is an antiferromagnet in 82 of 96, made strong magnets' net moments 14% too large on average, and gave moments to 13 of 22 that have no magnetic order. Its competing phases and elements may have used any of our builds. Put on one zero, their energies agreed within 0.13 meV per atom in nine of ten, but about one magnetic run in fifty ended in another state."}, "notes": ["The moments are spins alone, and a site's is that within a sphere whose radius is about 0.4 of its atom's shortest bond.", "A label such as Rh1 counts that element's sites, in the structure's order.", "The polarisation is averaged over about 0.1 eV.", "Moments that are too large can reverse the polarisation's sign, as they do in iron.", "r²SCAN puts the magnetic metals Cr, Fe and Co too low in energy beside many of their compounds, so one that has been made can seem unstable, most of all where that element is among its competing phases.", "In our tests r²SCAN made most magnetic metals' net moments too large, a few by over half. A weak moment can be several times too large, and even a large one may not be real."], "caution": "Some of these results are doubtful; see the notes after them.", "values": {"magnetic_order": "ferrimagnetic", "kind_of_order_is_decided_in_this_method": false, "net_moment_μB_per_formula_unit": 1.43, "magnetisation_T": 0.1, "site_moments_μB": {"Cr": 2.5, "Mn": [3.74, -3.74], "Rh1": -0.24, "Rh3": [-0.08, -0.12], "Rh4": [-0.17, -0.26]}, "spin_polarisation_at_fermi_level_percent": 21, "list_of_orders": [{"order": "the ground state's order (spins opposed in half of the Cr–Mn pairs at 3.79 Å, none of the Cr–Cr pairs at 3.79 Å, none of the Mn–Mn pairs at 3.79 Å and all at 3.81 Å)", "energy_meV_per_magnetic_atom": -63}, {"order": "spins opposed in all of the Cr–Mn pairs at 3.79 Å, all of the Cr–Cr pairs at 3.79 Å, all of the Mn–Mn pairs at 3.79 Å and none at 3.81 Å", "energy_meV_per_magnetic_atom": -56}, {"order": "spins opposed in none of the Cr–Mn pairs at 3.79 Å, none of the Cr–Cr pairs at 3.79 Å, none of the Mn–Mn pairs at 3.79 Å and all at 3.81 Å", "energy_meV_per_magnetic_atom": -47}, {"order": "Cr opposed to Mn (spins opposed in all of the Cr–Mn pairs at 3.79 Å, none of the Cr–Cr pairs at 3.79 Å, none of the Mn–Mn pairs at 3.79 Å and none at 3.81 Å)", "energy_meV_per_magnetic_atom": -18.6}, {"order": "parallel spins", "energy_meV_per_magnetic_atom": 0}]}, "structure": {"cell": {"a": 3.787, "c": 11.418}, "sites": [["Cr", "1a", 0, 0, 0], ["Mn", "2g", 0, 0, 0.3331], ["Rh", "1c", 0.5, 0.5, 0], ["Rh", "2e", 0, 0.5, 0.5], ["Rh", "2h", 0.5, 0.5, 0.3324], ["Rh", "4i", 0, 0.5, 0.1635]], "relaxed_in": "r²SCAN", "starting_structure": "a calculated one from the Alexandria database"}, "ground_state": {"method": "r²SCAN", "program": "dft", "energy_above_hull_meV_per_atom": 5}, "notes_on_the_results": {"notes": ["By their coarse meshes of k-points, the list's energies can be several meV off.", "The magnetic order is undecided, since most of the net moment is that of Cr spins, alone or in chains or layers, on which the other spins' couplings largely cancel, and no order was obtained that differs only in that these alternate. The values are for the one that ends lowest. Spins are parallel out to 3.79 Å, and opposed in half of the Cr–Mn pairs at 3.80 Å and in all of the Mn–Mn pairs at 3.81 Å.", "This is the lowest state found from 14 collinear starts. The list's distances and energies, per Cr or Mn atom, are from rougher runs with fewer k-points, on the structure relaxed from parallel spins. With the two compared states relaxed and with the full k-points, this state lies 69 meV per Cr or Mn atom below parallel spins. The list leaves out further states, from −45 up.", "In its magnetic order, a distortion shifts atoms by up to 0.03 Å, which is averaged out in the structure that is given."]}}